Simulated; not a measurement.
{"formula": "KO2", "space_group": "Immm", "property": "orbital make-up of the electronic states", "method": {"name": "r²SCAN, with Löwdin's projections of the states", "program": "our DFT code", "known_error": "In our tests on 61 crystals, our DFT code and VASP agreed within 0.05 eV on a centre and 1 point on a share nine times in ten, but another choice of orbitals often changes a share by 10 to 60% of itself, and typically moves a centre by 0.1 eV, or by 0.3 for an early metal's d and 0.7 for a metal's p."}, "notes": ["Our DFT code projects the states on free atoms' orbitals, made orthogonal by Löwdin's method, and our own script averages over energy, so counts and shares are approximate.", "A shell's centre is the mean energy of the middle 80% of its filled states, over all its element's atoms, and its marks are the means around their 10% and 90% points. Its count includes its share of the bonds, so a formally empty shell has one too.", "What a shell has below the lowest energy that is counted, as in the 2s bands of N, O and F, is left out, so its count can be short.", "Energies are from the valence-band top, and states are counted down to −12 eV, or −17 for K 3p. A shell may have gaps between its marks, so its centre is a mean and needn't be a level. Weight in a distant band can pull a mark far out, and the centre too.", "The shares of the highest filled and the lowest empty state are means over any states that are degenerate with them. Those within 0.3 eV can differ, since a flatter band nearby can outweigh that state.", "The rest of the states lies in shells that aren't named, such as most elements' outer s, or in no orbital, as between the atoms. Most metals' empty p shells aren't projected on, so their neighbours' counts and shares take in part of that weight.", "The remaining notes are on the crystal's structure and ground state.", "Where the moments lie on non-metals, the gap in r²SCAN can be far narrower than a hybrid functional's.", "r²SCAN can choose the wrong magnetic order, or give one to a crystal that really has none."], "caution": "The crystal's structure or ground state is in some doubt; see the notes after the results.", "structure": {"cell": {"a": 3.688, "b": 4.07, "c": 6.714}, "sites": [["K", "2a", 0, 0, 0], ["O", "4i", 0, 0, 0.4007]], "relaxed_in": "r²SCAN", "starting_structure": "a measured one from the Crystallography Open Database"}, "values": {"filled_shells": {"K 3p": {"electrons_per_atom": 6.0, "centre_eV": -13.47, "lower_mark_eV": -13.7, "upper_mark_eV": -13.3}, "O 2p": {"electrons_per_atom": 4.2, "centre_eV": -4.75, "lower_mark_eV": -7.2, "upper_mark_eV": -0.7}}, "shares_within_0.3_eV_of_the_valence_band_top_percent": {"O 2p": 99, "the rest": 1}, "shares_within_0.3_eV_of_the_conduction_band_bottom_percent": {"O 2p": 96, "the rest": 4}, "shares_of_the_highest_filled_state_percent": {"O 2p": 99, "the rest": 1}, "shares_of_the_lowest_empty_state_percent": {"O 2p": 94, "the rest": 6}, "other_spins_edge_below_the_valence_band_top_eV": 0.63, "other_spins_edge_above_the_conduction_band_bottom_eV": 4.41, "top_and_bottom_have_opposite_spins": false}, "ground_state": {"method": "r²SCAN", "program": "our DFT code", "energy_above_hull_meV_per_atom": 0, "magnetic_order": "ferromagnetic", "kind_of_order_is_decided_in_this_method": false}, "notes_on_the_results": {"notes": ["The highest energy at which K 3p holds most of the states is −12.89 eV, and the next band begins 5.10 eV above that.", "The remaining notes are on the crystal's structure and ground state.", "Its volume ends 8% smaller than in the measured structure from which it began, which is beyond the usual error.", "The crystal's relaxation began in space group I4/mmm with 3 atoms in the primitive cell, and didn't keep that symmetry.", "The magnetic order is undecided, since the lowest states are too close to rank with confidence."]}, "run_times": {"this_property": ["Our DFT code, r²SCAN single point with density of states (6 atoms, 1,008 k-points, 2,601-point k-mesh for the density of states, spin-polarised): 2.9 min on 16 vCPUs (Intel Xeon)."]}}